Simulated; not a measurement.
{"formula": "NaTlSrI4", "space_group": "Imma", "property": "relaxed structure and formation energy", "method": {"name": "r²SCAN+rVV10", "program": "our DFT code"}, "notes": ["A learned potential took the relaxation's first steps, and DFT finished it. No distortion of lower symmetry was looked for, except any that an order of spins or orbitals brings, so the crystal may be unstable against one.", "The values with spin–orbit coupling rest on a further run, with no atom moved. All the others leave it out. In our tests on six compounds, our DFT code and VASP differed by 0.01 eV per atom on average in the coupling's effect on the formation energy.", "The hull is built from a list of measured and predicted phases of these elements, in the same method. Most of those were relaxed by a learned potential and then loosely by DFT, which in a few left the potential's cell as it was.", "Without spin–orbit coupling, which lowers free atoms of Tl, Pb, Bi and Po, the cohesive energy is too high.", "A label such as I1 counts that element's sites, in the structure's order.", "The formation energy is relative to bcc Na, hcp Tl, fcc Sr (ferromagnetic in r²SCAN+rVV10, unlike the real metal; the moments lower that metal by about 8 meV per Sr atom) and solid I₂.", "Our list of phases has no other structure of this formula, so none was compared.", "Without spin–orbit coupling, the gap in r²SCAN+rVV10 of a halide of Tl or Pb is typically about 10% too narrow.", "With spin–orbit coupling a gap in r²SCAN+rVV10 is usually too narrow, so it needn't be nearer the real one than the gap without."], "caution": "Some of these results are doubtful; see the notes after them.", "structure": {"cell": {"a": 10.726, "b": 10.426, "c": 10.404}, "sites": [["Na", "4c", 0.25, 0.25, 0.25], ["Tl", "4e", 0, 0.25, 0.5996], ["Sr", "4a", 0, 0, 0], ["I", "8h", 0, 0.0611, 0.3022], ["I", "8i", 0.1884, 0.25, -0.0455]], "relaxed_in": "r²SCAN+rVV10", "before_relaxation": {"source": "a calculated one from the Alexandria database", "space_group": "Imma", "cell": {"a": 9.804, "b": 9.934, "c": 14.21}, "sites": [["Na", "4c", 0.25, 0.25, 0.25], ["Tl", "4e", 0, 0.25, 0.6394], ["Sr", "4a", 0, 0, 0], ["I", "8h", 0, 0.032, 0.2308], ["I", "8i", 0.2261, 0.25, 0.0107]]}}, "values": {"formation_energy_eV_per_atom": -1.414, "energy_above_hull_meV_per_atom": 53, "cohesive_energy_eV_per_atom": 3.02, "band_gap_eV": 3.18, "gap_is_direct": false, "least_direct_gap_eV": 3.73, "density_g_per_cm3": 4.7, "volume_Å3_per_atom": 41.55, "magnetic_order": "none", "formation_energy_with_spin_orbit_eV_per_atom": -1.377, "band_gap_with_spin_orbit_eV": 2.94, "least_direct_gap_with_spin_orbit_eV": 3.34, "dimensions_of_bonding": 3, "is_polar": false, "nearest_neighbours_Å": {"Na–I": 3.14, "Sr–I": 3.21, "Tl–I": 3.39}, "neighbours": {"Na": "6 I (2 at 3.14 and 4 at 3.37 Å) [NaI₆ octahedron, angles 72 to 108°]", "Tl": "6 I (2 at 3.39, 2 at 3.40 and 2 at 3.67 Å) [2 more I at 4.21 Å]", "Sr": "6 I (2 at 3.21 and 4 at 3.33 Å) [SrI₆ octahedron, angles 75 to 105°]", "I1": "1 Sr at 3.21 Å, 2 Na at 3.37 Å and 2 Tl at 3.40 and 3.67 Å", "I2": "1 Na at 3.14 Å, 2 Sr at 3.33 Å and 1 Tl at 3.39 Å"}, "lowest_mixture_of_other_formulas": [{"formula": "TlSr2I5", "space_group": "P2_1/c", "share_of_atoms": 0.571, "formation_energy_eV_per_atom": -1.652, "structure_is_from": "the Materials Project"}, {"formula": "NaI", "space_group": "Fm-3m", "share_of_atoms": 0.286, "formation_energy_eV_per_atom": -1.472, "structure_is_from": "the Materials Project"}, {"formula": "TlI", "space_group": "Cmcm", "share_of_atoms": 0.143, "formation_energy_eV_per_atom": -0.724, "structure_is_from": "the Materials Project"}], "energy_above_that_mixture_meV_per_atom": 53}, "notes_on_the_results": {"notes": ["The crystal's relaxation moved far from the starting structure.", "Through its 6 I, Na shares faces with 2 Tl, edges with 2 Na and 4 Sr, and corners with 4 Tl. Through its 6 I, Tl shares faces with 2 Na, edges with 2 Tl, and corners with 4 Na and 8 Sr. Through its 6 I, Sr shares edges with 4 Na and 2 Sr, and corners with 8 Tl.", "No moments survive from a start with parallel spins.", "The band gap is indirect, from the zone-boundary point k = (0.5, 0.5, 0) to a point near k = (0, 0, 0.29). The least direct gap lies at a point near k = (0, 0.25, 0.33). Here k is in the reciprocal axes of the conventional cell."], "on_the_method": {"known_error": "On compounds with a large volume per atom in our tests, it missed measured formation enthalpies by 0.06 eV per atom and volumes by 1.7% on average. Its competing phases and elements may have used any of our builds. Put on one zero, their energies agreed within 0.13 meV per atom in nine of ten, but about one magnetic run in fifty ended in another state."}}, "run_times": {"relaxation_and_ground_state": ["The learned potential PET-MAD, first guess at the structure, which DFT may not use (14 atoms): 18 s on 4 vCPUs (Intel Xeon).", "Our DFT code, r²SCAN+rVV10 single point, 2 runs (14 atoms, 16 k-points): 22 s (spin-polarised) and 22 s on 4 vCPUs (Intel Xeon).", "Our DFT code, r²SCAN+rVV10 relaxation, 3 runs (14 atoms): from 6 s (3×3×3 k-mesh, 2 steps) to 35 s (16 k-points, 14 steps) on 16 vCPUs (Intel Xeon), summing to 59 s.", "Our DFT code, r²SCAN+rVV10 single point with band energies, 3 runs (14 atoms, 3×3×3 k-mesh): from 9 s (bands at 15 k-points) to 28 s (bands at 38 k-points) on 16 vCPUs (Intel Xeon), summing to 54 s.", "Our DFT code, r²SCAN+rVV10+SOC single point with band energies, 2 runs (14 atoms, 16 k-points): 34 s (with a search for the band edges over many further k-points) and 38 s (bands at 12 k-points) on 16 vCPUs (Intel Xeon).", "Together these used 53 vCPU-minutes."]}}